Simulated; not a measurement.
{"formula": "AlVMoO7", "space_group": "Pnma", "property": "electronic permittivity and Born charges", "method": {"name": "HSE06 perturbation theory, with the ions held, on the structure from r²SCAN", "program": "dft", "known_error": "In our tests of HSE06 on 19 crystals without moments, the electronic permittivity was typically 2% from the measured one, and at worst 35% too low."}, "notes": ["The indices and the reflectance, at normal incidence, hold well below the gap and above the vibrations, and the polarisability is by Clausius and Mossotti's relation. A single permittivity is a mean over directions, and the single index and the reflectance follow from the mean electronic permittivity. The principal indices are listed lowest first, and the birefringence is their spread.", "Tensors have x along a and y in the plane of a and b, and a Born tensor is that of the atom at its site's listed position, with a row for each direction of the field. An element's sites are numbered in the structure's order.", "The structure's stability wasn't tested in HSE06.", "The remaining notes are on the crystal's structure and ground state.", "In our tests on thirteen oxides of pentavalent V, the gap in r²SCAN was from 13% narrower than the measured one to 30% wider, and more often wider."], "values": {"electronic_permittivity": 3.26, "refractive_index": 1.8, "principal_refractive_indices": [1.725, 1.76, 1.923], "birefringence": 0.198, "reflectance_below_the_gap": 0.082, "electronic_polarisability_Å3_per_formula_unit": 14.4, "electronic_permittivity_tensor": [[2.98, 0, 0], [0, 3.7, 0], [0, 0, 3.1]], "born_charges_e": [{"site": "Al", "mean": 4.33, "tensor": [[4.41, 0, -0.01], [0, 4.15, 0], [0.26, 0, 4.42]]}, {"site": "V", "mean": 3.89, "tensor": [[2.31, 0, 0.31], [0, 6.52, 0], [0.07, 0, 2.82]]}, {"site": "Mo", "mean": 4.31, "tensor": [[4.42, 0, 0.2], [0, 4.17, 0], [0.14, 0, 4.35]]}, {"site": "O1", "mean": -1.0, "tensor": [[-1.0, 0, -0.73], [0, -0.56, 0], [-0.77, 0, -1.45]]}, {"site": "O2", "mean": -1.97, "tensor": [[-3.25, 0, -1.44], [0, -0.87, 0], [-1.44, 0, -1.79]]}, {"site": "O3", "mean": -1.71, "tensor": [[-2.7, 0, 1.14], [0, -0.91, 0], [0.99, 0, -1.51]]}, {"site": "O4", "mean": -2.1, "tensor": [[-1.22, -0.5, 0.39], [-0.81, -3.66, -0.48], [0.4, -0.14, -1.44]]}, {"site": "O5", "mean": -1.82, "tensor": [[-0.88, 0.21, 0.09], [0.16, -2.6, -1.5], [0.09, -1.27, -1.98]]}]}, "structure": {"cell": {"a": 12.788, "b": 5.372, "c": 8.171}, "sites": [["Al", "4c", 0.1123, 0.25, 0.2346], ["V", "4c", 0.0132, 0.25, 0.5695], ["Mo", "4c", 0.3555, 0.25, 0.454], ["O", "4c", 0.0921, 0.25, 0.7177], ["O", "4c", 0.2468, 0.25, 0.322], ["O", "4c", 0.4731, 0.25, 0.3423], ["O", "8d", 0.07, 0.0209, 0.4026], ["O", "8d", 0.1482, 0.008, 0.0848]], "relaxed_in": "r²SCAN", "starting_structure": "a measured one from the Crystallography Open Database"}, "ground_state": {"method": "r²SCAN", "program": "dft", "energy_above_hull_meV_per_atom": 1, "magnetic_order": "none"}, "run_times": {"this_property": ["HSE06 single point (40 atoms, 12 k-points): 47 s on 16 vCPUs (Intel Xeon).", "HSE06 DFPT permittivity and Born charges with their ground state (40 atoms, 12 k-points, further k-points of its own for the field's response): 2.9 min on 32 vCPUs (Intel Xeon).", "Together these used 1.7 vCPU-hours."]}}